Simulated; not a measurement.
{"formula": "LaNiN3", "space_group": "C2/m", "property": "refractive index and optical absorption", "method": {"name": "r²SCAN by independent particles, moved to HSE06's gap, without excitons, local fields, phonons or spin–orbit coupling", "program": "dft"}, "notes": ["The onsets share the error of HSE06's gap. In our tests on eight compounds of Cr, Fe, Co or Ni without moments, HSE06's gap was always wider than the measured one, by 0.5 to 2.3 eV, about as much as it lay above plain r²SCAN's.", "Coordinates of k are in the reciprocal axes of the conventional cell."], "caution": "Some of these results are doubtful; see the notes after them.", "structure": {"cell": {"a": 10.706, "b": 3.96, "c": 7.822, "beta": 105.59}, "sites": [["La", "4i", 0.1584, 0, 0.3139], ["Ni", "4i", 0.4392, 0, 0.3266], ["N", "4i", 0.3515, 0, 0.952], ["N", "4i", 0.3702, 0, 0.5256], ["N", "4i", 0.3879, 0, 0.105]], "relaxed_in": "r²SCAN", "starting_structure": "a calculated one, made by putting other elements into a structure from the Materials Project or the Crystallography Open Database and relaxing it with the learned potential PET-OMat"}, "values": {"refractive_index_at_long_wavelengths": 2.96, "electronic_permittivity": 8.77, "refractive_index_at_589_nm": 3.82, "refractive_index_at_589_nm_by_polarisation": {"nearly perpendicular to the bc plane": 2.96, "along b": 3.14, "at 7° from c": 5.05}, "birefringence_at_long_wavelengths": 1.158, "birefringence_at_589_nm": 2.085, "abbe_number": null, "onset_of_direct_absorption_at_1_per_μm_eV": 1.57, "onset_above_band_gap_eV": 0.47, "onset_of_direct_absorption_at_10_per_μm_eV": 1.68, "direct_absorption_at_589_nm_per_μm": 8.2, "efficiency_of_an_ideal_solar_cell_0.5_μm_thick_by_direct_absorption_percent": 19.9}, "ground_state": {"method": "r²SCAN", "program": "dft", "energy_above_hull_meV_per_atom": 48, "magnetic_order": "none"}, "notes_on_the_results": {"notes": ["The shift to HSE06's gap, of 0.86 eV, is probably set by d or f levels. It would then be false for the other transitions, and this spectrum far from the real one.", "Every transition is moved up by 0.86 eV, which makes the least direct gap 1.50 eV, as in HSE06. The band gap in HSE06 is 1.10 eV, and without phonons nothing is absorbed between the two.", "The transition across r²SCAN's least direct gap, at a point near k = (0.08, 0.48, −0.01), is forbidden or nearly so: its Kane energy 2|p|²/m is under 0.01 eV. The first transition at that point whose mean Kane energy is 1 eV or more lies 1.80 eV higher.", "The polarisations' onsets lie close together: their spread, from where one reaches 1 per μm to where all do, is 0.08 eV.", "Up to 8 eV, the mean ε₂, smoothed by 0.1 eV, has peaks of 3.7 at 1.8 eV, 11 at 3.3 eV, 11 at 3.8 eV and 6.7 at 4.7 eV.", "Light of 589 nm lies above the direct gap, so the index there is the real part of a complex one, which we haven't tested and which can change fast with the wavelength. The mean index doesn't rise from 656 nm to 486, where it is 3.30 and 3.24, so it has no Abbe number.", "Sunlight (AM1.5G) offers 44.2 mA/cm² above the band gap of 1.10 eV, of which a film 500 nm thick on a mirror, with no reflection at its front, absorbs 27.2 by direct transitions. With only the radiative loss of a perfect absorber with that gap, a film's efficiency would be 19.9%. With so indirect a gap a real film also absorbs with a phonon's help, as silicon does, and could be far more efficient. That is as uncertain as the absorption near the edge.", "The shift exceeds the gap that it corrects, so the strength of the absorption near the edge is uncertain. r²SCAN misplaces the f levels of La, so the transitions from or to them are unreliable.", "The remaining notes are on the crystal's structure and ground state.", "In r²SCAN, a gap as narrow as this crystal's is often half the real one, or less."], "on_the_method": {"known_error": "In our test on pyrite, in which so large a shift was set by d levels, this method put the edge of absorption over 1 eV too high."}}, "run_times": {"this_property": ["HSE06 single point with band energies (10 atoms, 108 k-points, bands at 9 k-points): 22 s on 16 vCPUs (AMD EPYC).", "r²SCAN single point with independent-particle optics (10 atoms, 225 k-points, 112 bands, k·p interpolation between the k-points): 83 s on 4 vCPUs (AMD EPYC).", "r²SCAN single point with independent-particle optics (10 atoms, 225 k-points, 1 k-point for the optics, 48 empty bands): 31 s on 4 vCPUs (AMD EPYC).", "Together these used 13 vCPU-minutes."]}}